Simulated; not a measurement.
{"formula": "V5Ga2C3", "space_group": "R-3m", "property": "relaxed structure and formation energy", "method": {"name": "r²SCAN", "program": "dft", "known_error": "On alloys and other crystals with few anions or none in our tests, it missed measured formation enthalpies by 0.05 eV per atom and volumes by 1.5% on average. Its competing phases and elements may have used any of our builds. Put on one zero, their energies agreed within 0.13 meV per atom in nine of ten, but about one magnetic run in fifty ended in another state."}, "notes": ["A learned potential took the relaxation's first steps, and DFT finished it. No distortion of lower symmetry was looked for, except any that an order of spins or orbitals brings, so the crystal may be unstable against one.", "The hull is built from a list of measured and predicted phases of these elements, in the same method. Most of those were relaxed by a learned potential and then loosely by DFT, which in a few left the potential's cell as it was.", "In our tests the cohesive energies of 22 transition metals missed by 0.4 eV per atom on average, and a compound carries its elements' errors in proportion.", "The states at the Fermi level are averaged over about 0.1 eV.", "A label such as V1 counts that element's sites, in the structure's order.", "The formation energy is relative to bcc V, α-Ga and graphite.", "Our list of phases has no other structure of this formula, so none was compared."], "values": {"formation_energy_eV_per_atom": -0.597, "energy_above_hull_meV_per_atom": 0, "cohesive_energy_eV_per_atom": 5.78, "band_gap_eV": 0.0, "states_at_fermi_level_per_eV_per_atom": 0.51, "unenhanced_sommerfeld_coefficient_mJ_per_K2_per_mol_of_atoms": 1.2, "density_g_per_cm3": 6.38, "volume_Å3_per_atom": 11.2, "magnetic_order": "none", "dimensions_of_bonding": 3, "is_polar": false, "nearest_neighbours_Å": {"V–C": 1.99, "V–Ga": 2.69}, "neighbours": {"V1": "6 C at 2.09 Å and 12 V (6 at 2.84 and 6 at 2.92 Å) [VC₆ octahedron]", "V2": "3 C at 2.01 Å, 3 Ga at 2.69 Å and 9 V (3 at 2.77 and 6 at 2.92 Å)", "V3": "3 C at 1.99 Å, 3 Ga at 2.70 Å and 9 V (3 at 2.84 and 6 at 2.92 Å)", "Ga": "6 V (3 at 2.69 and 3 at 2.70 Å) and 6 Ga at 2.92 Å [anticuboctahedron]", "C1": "6 V at 2.01 Å [CV₆ octahedron, angles 87 to 93°]", "C2": "6 V (3 at 1.99 and 3 at 2.09 Å) [CV₆ octahedron, angles 88 to 94°]"}, "lowest_mixture_of_other_formulas": [{"formula": "V3GaC2", "space_group": "P6_3/mmc", "share_of_atoms": 0.6, "formation_energy_eV_per_atom": -0.602, "structure_is_from": "OQMD"}, {"formula": "V2GaC", "space_group": "P6_3/mmc", "share_of_atoms": 0.4, "formation_energy_eV_per_atom": -0.586, "structure_is_from": "the Materials Project"}], "energy_above_that_mixture_meV_per_atom": -1}, "structure": {"cell": {"a": 2.919, "c": 45.544}, "sites": [["V", "3a", 0, 0, 0], ["V", "6c", 0, 0, 0.1908], ["V", "6c", 0, 0, 0.2831], ["Ga", "6c", 0, 0, 0.0965], ["C", "3b", 0, 0, 0.5], ["C", "6c", 0, 0, 0.3604]], "relaxed_in": "r²SCAN", "before_relaxation": {"source": "a calculated one, made by putting other elements into a structure from the Materials Project or the Crystallography Open Database and relaxing it with the learned potential PET-OMat", "space_group": "R-3m", "cell": {"a": 2.951, "c": 45.516}, "sites": [["V", "3a", 0, 0, 0], ["V", "6c", 0, 0, 0.1908], ["V", "6c", 0, 0, 0.2834], ["Ga", "6c", 0, 0, 0.0965], ["C", "3b", 0, 0, 0.5], ["C", "6c", 0, 0, 0.3604]]}}, "notes_on_the_results": {"notes": ["Through its 6 C, V1 shares edges with 12 V, and corners with 6 V (V–C–V 176°). Through their 3 C, V2 and V3 each share edges with 3 V, and corners with 9 V (V–C–V 93 to 180°). That count leaves out Ga.", "No lower state came from starting with parallel or opposed spins."]}, "run_times": {"relaxation_and_ground_state": ["The learned potential PET-OMat, first guess at the structure, which DFT may not use (10 atoms): 6 s on 4 vCPUs (Intel Xeon).", "r²SCAN single point, 16 runs (10 atoms): from 10 s (361 k-points, light settings) to 22 s (361 k-points, spin-polarised, light settings) on 4 vCPUs (AMD EPYC), summing to 4.3 min.", "r²SCAN single point, 3 runs (20 atoms, spin-polarised, light settings): from 12 s (200 k-points) to 21 s (196 k-points) on 16 vCPUs (AMD EPYC), summing to 52 s.", "r²SCAN relaxation, 2 runs (10 atoms): 7 s (338 k-points, 5 steps) and 15 s (1,058 k-points, 4 steps) on 16 vCPUs (AMD EPYC).", "r²SCAN single point with band energies (10 atoms, 392 k-points, bands at 196 k-points): 8 s on 16 vCPUs (AMD EPYC).", "Together these used 39 vCPU-minutes."]}}